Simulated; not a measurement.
{"formula": "Na3Li3HgCl8", "space_group": "R-3m", "property": "spin–orbit splittings at the band edges", "method": {"name": "r²SCAN with spin–orbit coupling", "program": "dft", "known_error": "In our tests on 11 semiconductors with no atom heavier than tellurium, r²SCAN's split-off energies were typically 5% under the measured ones (in Carrier and Wei, arXiv:cond-mat/0403409), while its gaps are usually too narrow, and its spin splittings have had only one test against measurement (Sakano et al., arXiv:1205.3005)."}, "notes": ["The bands, and so the gap, were made self-consistent with spin–orbit coupling, with no atom moved.", "The crystal has an inversion, which with time reversal keeps every level twofold, so no band's spins are split.", "The remaining notes are on the crystal's structure and ground state.", "The gap of a halide in r²SCAN is typically 25 to 35% too narrow, by our tests."], "structure": {"cell": {"a": 7.577, "c": 19.049}, "sites": [["Na", "9d", 0.5, 0, 0.5], ["Li", "9e", 0.5, 0, 0], ["Hg", "3a", 0, 0, 0], ["Cl", "6c", 0, 0, 0.2564], ["Cl", "18h", 0.1631, 0.8369, 0.5892]], "relaxed_in": "r²SCAN", "starting_structure": "a calculated one from the Alexandria database"}, "values": {"r²SCAN_gap_without_the_coupling_eV": 3.06, "r²SCAN_gap_with_the_coupling_eV": 3.02, "valence_top_at": "Γ", "conduction_bottom_at": "Γ", "valence_spin_splitting_meV": 0, "valence_spin_splitting_coefficient_α_eV_Å": 0, "conduction_spin_splitting_meV": 0, "conduction_spin_splitting_coefficient_α_eV_Å": 0}, "ground_state": {"method": "r²SCAN", "program": "dft", "energy_above_hull_meV_per_atom": 19, "magnetic_order": "none"}, "notes_on_the_results": {"notes": ["Without the coupling, neither edge is a threefold level that lies clear of the other bands, so no split-off energy is given."]}, "run_times": {"this_property": ["r²SCAN+SOC single point with band energies (15 atoms, 3×3×3 k-mesh, with a search for the band edges over many further k-points): 4 s on 16 vCPUs (AMD EPYC)."]}}